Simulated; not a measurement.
{"formula": "Rb2AmTa2O7", "space_group": "I4/mmm", "property": "band gap", "method": {"name": "HSE06, without phonons or spin–orbit coupling", "program": "our DFT code", "known_error": "We have no test on such magnets, and in our tests on four magnetic dioxides of actinides HSE06 missed the measured gap by 0.3 eV on average."}, "notes": ["Whether the gap is direct is judged in the zone of the magnetic cell, which is twice as large as the crystal's primitive cell and folds its bands.", "With americium this gap may depend on the code: in our one test, of its diiodide, VASP's was 0.4 eV narrower than our DFT code's.", "HSE06 with spin–orbit coupling isn't set up here for magnets.", "Spin–orbit coupling, which is left out, splits a partly filled f shell, and may change this gap markedly.", "The remaining notes are on the crystal's structure and ground state.", "Nearly all the compounds of Am from which the hull is built are copies of like elements' compounds, so a missing competing phase is likelier than usual.", "A partly filled 5f shell has several states in r²SCAN, and a calculation can end in one that is up to 0.1 eV per atom above the lowest, with another gap and another ranking of the magnetic orders. In our tests against measurement, r²SCAN bound trivalent americium too weakly, by about 0.8 eV for each Am atom, and tetravalent by 0.4. So it can make americium divalent where it really isn't.", "The ground state's moments on americium are the spins alone, without the orbital moments that spin–orbit coupling brings. In trivalent americium, the usual kind, the orbital moment cancels the spin, so americium may really have no moment.", "r²SCAN puts the filled 5f levels of americium too high and the empty ones too low, which can close a gap.", "The ground state's two gaps alone don't show whether spin–orbit coupling has inverted the bands.", "Without a U, r²SCAN can turn an insulating oxide or halide with moments into a metal.", "r²SCAN can give a metal moments that are too large, or that the real one lacks, and can choose the wrong order."], "structure": {"cell": {"a": 4.004, "c": 22.549}, "sites": [["Rb", "4e", 0, 0, 0.1929], ["Am", "2a", 0, 0, 0], ["Ta", "4e", 0, 0, 0.4071], ["O", "2b", 0, 0, 0.5], ["O", "4e", 0, 0, 0.3249], ["O", "8g", 0, 0.5, 0.0833]], "relaxed_in": "r²SCAN", "starting_structure": "a guess, made by putting other elements into another crystal's structure, with its cell estimated from like compounds, by learned potentials and a fit to DFT's volumes"}, "values": {"band_gap_eV": 0.15, "gap_type": "indirect", "least_direct_gap_eV": 0.2, "band_gap_with_spin_orbit_eV": null}, "ground_state": {"method": "r²SCAN", "program": "our DFT code", "energy_above_hull_meV_per_atom": 0, "band_gap_eV": 0.0, "band_gap_with_spin_orbit_eV": 0.06, "magnetic_order": "antiferromagnetic"}, "run_times": {"this_property": ["Our DFT code, HSE06 single point with band energies, 4 runs (24 atoms, 60 k-points, spin-polarised): from 9.0 min (bands at 6 k-points) to 33 min (bands at 10 k-points) on 16 vCPUs, summing to 77 min.", "Our DFT code, PBEsol+U single point (24 atoms, 9 k-points, spin-polarised): 24 s on 4 vCPUs (Intel Xeon).", "Our DFT code, HSE06 single point (24 atoms, 60 k-points, spin-polarised): 6.2 min on 16 vCPUs (AMD EPYC).", "Together these used 22 vCPU-hours."]}}